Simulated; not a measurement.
{"formula": "YFe2Co9", "space_group": "P4/mbm", "property": "orbital make-up of the electronic states", "method": {"name": "r²SCAN, with Löwdin's projections of the states", "program": "our DFT code", "known_error": "In our tests on 61 crystals, our DFT code and VASP agreed within 0.05 eV on a centre and 1 point on a share nine times in ten, but another choice of orbitals often changes a share by 10 to 60% of itself, and typically moves a centre by 0.1 eV, or by 0.3 for an early metal's d and 0.7 for a metal's p."}, "notes": ["Our DFT code projects the states on free atoms' orbitals, made orthogonal by Löwdin's method, and our own script averages over energy, so counts and shares are approximate.", "A shell's centre is the mean energy of the middle 80% of its filled states, over all its element's atoms, and its marks are the means around their 10% and 90% points. Its count includes its share of the bonds, so a formally empty shell has one too.", "Energies are from the Fermi level, and states are counted down to −12 eV, or −17 for Y 4d. A shell may have gaps between its marks, so its centre is a mean and needn't be a level. Weight in a distant band can pull a mark far out, and the centre too.", "Densities of states are of both spins, and are converged to about 5%, except beside narrow peaks and in dips. Those at the Fermi level are averaged over about 0.1 eV, so beside a steep edge they take in its tail.", "The rest of the states lies in shells that aren't named, such as most elements' outer s, or in no orbital, as between the atoms. Most metals' empty p shells aren't projected on, so their neighbours' counts and shares take in part of that weight.", "The d shell of Y is wide enough to take in part of the neighbours' states, so its weight in the filled states and at the Fermi level can be too high.", "The remaining notes are on the crystal's structure and ground state.", "r²SCAN puts the magnetic metals Cr, Fe and Co too low in energy beside many of their compounds, so one that has been made can seem unstable, most of all where that element is among its competing phases.", "r²SCAN can give a metal moments that are too large, or that the real one lacks, and can choose the wrong order."], "structure": {"cell": {"a": 7.983, "c": 4.691}, "sites": [["Y", "2a", 0, 0, 0], ["Fe", "4g", 0.1161, 0.6161, 0], ["Co", "2c", 0, 0.5, 0.5], ["Co", "8j", 0.0679, 0.7858, 0.5], ["Co", "8k", 0.3222, 0.8222, 0.2356]], "relaxed_in": "r²SCAN", "starting_structure": "a calculated one from the Alexandria database"}, "values": {"filled_shells": {"Y 4d": {"electrons_per_atom": 2.4, "centre_eV": -2.71, "lower_mark_eV": -5.4, "upper_mark_eV": -0.5}, "Fe 3d": {"electrons_per_atom": 6.6, "centre_eV": -3.28, "lower_mark_eV": -5.0, "upper_mark_eV": -1.2}, "Co 3d": {"electrons_per_atom": 7.8, "centre_eV": -2.85, "lower_mark_eV": -4.9, "upper_mark_eV": -1.0}}, "states_at_the_fermi_level_per_eV_per_atom": 0.9, "mean_states_per_eV_per_atom_in_ranges_from_the_fermi_level": {"−1.5 to 0 eV": 0.74, "−0.3 to 0 eV": 0.96, "0 to 0.3 eV": 0.98, "0 to 1.5 eV": 1.14}, "shares_at_the_fermi_level_percent": {"Co 3d": 73, "Fe 3d": 12, "Y 4d": 4, "the rest": 11}, "states_at_the_fermi_level_per_eV_per_atom_of_its_element": {"Y 4d": 0.46, "Fe 3d": 0.67, "Co 3d": 0.88}}, "ground_state": {"method": "r²SCAN", "program": "our DFT code", "energy_above_hull_meV_per_atom": 56, "magnetic_order": "ferromagnetic"}, "notes_on_the_results": {"notes": ["Within 1.5 eV of the Fermi level the density of states, per eV and atom and averaged over about 0.1 eV, is highest (1.62) at the lower end of that range. Within 1.5 eV of the Fermi level it is lowest (0.48) at −0.80 eV."]}, "run_times": {"this_property": ["Our DFT code, r²SCAN single point with density of states (24 atoms, 200 k-points, 1,134-point k-mesh for the density of states, spin-polarised): 6.9 min on 16 vCPUs (Intel Xeon)."]}}